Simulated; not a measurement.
{"formula": "Mn5Co6Ge", "space_group": "Immm", "property": "electric field gradients and quadrupole couplings", "method": {"name": "r²SCAN", "program": "dft", "known_error": "In our tests on 74 crystals, none a known magnet or with a U, 83 quadrupole couplings lay typically 10% from the measured ones, but small ones can be far off, and in four salts with nearly degenerate d orbitals Fe's Mössbauer splittings were mostly 1.6 to 3 times too large."}, "notes": ["The gradients are for atoms at rest. Vzz is the tensor's principal value of largest size. A coupling is the size of eQVzz/h, for the isotope's tabulated quadrupole moment Q (Stone, IAEA, INDC(NDS)-0833, 2021). A site's number counts its element's sites in the structure's order.", "The gradients are those of the magnetic state, whose order, uneven filling of the orbitals or slight distortion can give a site a gradient or an asymmetry that the structure's symmetry forbids. Where it makes a site's atoms differ, the largest is given. An NQR line leaves out the hyperfine field of that order, which would split it.", "The remaining notes are on the crystal's structure and ground state.", "r²SCAN puts the magnetic metals Cr, Fe and Co too low in energy beside many of their compounds, so one that has been made can seem unstable, most of all where that element is among its competing phases.", "r²SCAN can give a metal moments that are too large, or that the real one lacks, and can choose the wrong order.", "r²SCAN's large moments on Mn made several metals' volumes over 5% too large in our tests."], "caution": "Some of these results are doubtful; see the notes after them.", "structure": {"cell": {"a": 4.013, "b": 5.69, "c": 12.062}, "sites": [["Mn", "2a", 0, 0, 0], ["Mn", "4i", 0, 0, 0.3332], ["Mn", "4j", 0.5, 0, 0.1667], ["Co", "4h", 0, 0.251, 0.5], ["Co", "8l", 0, 0.2497, 0.1672], ["Ge", "2d", 0.5, 0, 0.5]], "relaxed_in": "r²SCAN", "starting_structure": "a calculated one from the Alexandria database"}, "values": {"sites": {"Mn1": {"Vzz_1e21_V_per_m2": 3.2, "asymmetry": 0.15, "isotope": "55Mn", "quadrupole_coupling_size_MHz": 25.5, "highest_NQR_line_MHz": 7.62}, "Mn2": {"Vzz_1e21_V_per_m2": -1.64, "asymmetry": 0.12, "isotope": "55Mn", "quadrupole_coupling_size_MHz": 13.1, "highest_NQR_line_MHz": 3.92}, "Mn3": {"Vzz_1e21_V_per_m2": -0.04}, "Co1": {"Vzz_1e21_V_per_m2": 0.88, "asymmetry": 0.54, "Vzz_axis": "along b", "isotope": "59Co", "quadrupole_coupling_size_MHz": 8.92, "highest_NQR_line_MHz": 1.85}, "Co2": {"Vzz_1e21_V_per_m2": 0.62, "asymmetry": 0.47, "Vzz_axis": "along its bonds to Ge and Mn", "isotope": "59Co", "quadrupole_coupling_size_MHz": 6.33, "highest_NQR_line_MHz": 1.32}, "Ge": {"Vzz_1e21_V_per_m2": -0.67, "asymmetry": 0.11, "isotope": "73Ge", "quadrupole_coupling_size_MHz": 3.18, "highest_NQR_line_MHz": 0.529}}}, "ground_state": {"method": "r²SCAN", "program": "dft", "energy_above_hull_meV_per_atom": 46, "magnetic_order": "ferromagnetic"}, "notes_on_the_results": {"notes": ["By Löwdin's projections, Co1's d orbitals hold 7.92 electrons, and dxy + dx²−y² − (dxz + dyz)/2 − dz² is +0.02, with z along the axis of Vzz; Co2's d orbitals hold 7.89 electrons, and dxy + dx²−y² − (dxz + dyz)/2 − dz² is −0.02, with z along the axis of Vzz. These counts move charge from anions to cations, so they compare only between sites with like neighbours, and to about 0.03 electron. A positive imbalance makes Vzz more positive, but uneven p orbitals, which aren't counted, often outweigh it.", "At Mn1, Mn2, Mn3 and Ge, a coarser mesh of k-points may change the gradient by up to a quarter, or by 0.04 × 10²¹ V/m² where it is small.", "At Mn3 the asymmetry comes out as 0.48, and 55Mn's coupling and highest NQR line as 0.318 and 0.092 MHz. Only Vzz is given as a value, and it shows only that the gradient is near zero, since in a metal so small a one may be mostly the k-mesh's noise."]}, "run_times": {"this_property": ["r²SCAN single point with electric field gradients, 2 runs (12 atoms, spin-polarised): 29 s (576 k-points) and 69 s (1,536 k-points) on 16 vCPUs (AMD EPYC).", "r²SCAN single point (12 atoms, 576 k-points, spin-polarised): 43 s on 16 vCPUs (AMD EPYC).", "Together these used 38 vCPU-minutes."]}}